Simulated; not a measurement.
{"formula": "Na2ZrGeSe4", "space_group": "P2/m", "property": "effective masses", "method": {"name": "r²SCAN without spin–orbit coupling or phonons, as the bare bands' conductivity masses, averaged over each edge's carriers at 300 K", "program": "The DFT code and BoltzTraP2 26.3.1"}, "notes": ["A carrier's mass is the harmonic mean over directions.", "The distance to the next band is the least at one k-point, among the states within 0.1 eV of the edge.", "Coordinates of k are in the reciprocal axes of the conventional cell."], "caution": "Some of these results are doubtful; see the notes after them.", "structure": {"cell": {"a": 6.979, "b": 3.965, "c": 7.163, "beta": 107.91}, "sites": [["Na", "1a", 0, 0, 0], ["Na", "1e", 0.5, 0.5, 0], ["Zr", "1f", 0, 0.5, 0.5], ["Ge", "1g", 0.5, 0, 0.5], ["Se", "2m", 0.2338, 0, 0.7191], ["Se", "2n", 0.2487, 0.5, 0.2797]], "relaxed_in": "r²SCAN", "starting_structure": "a calculated one from the Alexandria database"}, "values": {"electron_mass_mₑ": 0.64, "electron_masses_by_direction_mₑ": {"along b": 0.28, "along [101]": 0.99, "at 2° from [10−1]": 13}, "electron_density_of_states_mass_mₑ": 1.2, "effective_density_of_conduction_states_at_300_K_per_cm3": 3.5e+19, "conduction_bottom_at": "Γ", "distance_to_the_next_conduction_band_eV": 1.1, "hole_mass_mₑ": 0.55, "hole_masses_by_direction_mₑ": {"at 5° from a": 0.24, "along b": 0.88, "at 5° from the normal to the ab plane": 5.2}, "hole_density_of_states_mass_mₑ": 1.1, "effective_density_of_valence_states_at_300_K_per_cm3": 3e+19, "valence_top_at": "zone-boundary point k = (0.5, 0, 0)", "distance_to_the_next_valence_band_eV": 0.95}, "ground_state": {"method": "r²SCAN", "program": "dft", "energy_above_hull_meV_per_atom": 35, "magnetic_order": "none"}, "notes_on_the_results": {"notes": ["The gap of these bands, 0.38 eV, is well under HSE06's with spin–orbit coupling, 0.72, so a light band's mass is probably too light.", "The remaining notes are on the crystal's structure and ground state.", "In r²SCAN, a gap as narrow as this crystal's is often half the real one, or less."], "on_the_method": {"known_error": "These bands' gap is far from HSE06's, which our tests don't cover, and a light band's mass can then be off by a factor of two or more."}}, "run_times": {"this_property": ["r²SCAN single point with band energies (8 atoms, 120 k-points, bands at 88 k-points): 22 s on 4 vCPUs (Intel Xeon).", "r²SCAN single point with band energies, 4 runs (8 atoms, 120 k-points): from 8 s (bands at 320 k-points) to 12 s (bands at 262 k-points) on 16 vCPUs (Intel Xeon), summing to 40 s.", "BoltzTraP2, band interpolation and Boltzmann transport (8 atoms, 2 bands, 595 irreducible k-points): 6 s on 4 vCPUs (AMD EPYC).", "Together these used 13 vCPU-minutes."]}}